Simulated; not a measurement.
{"formula": "Nb4VMo5", "space_group": "P4/mmm", "property": "Bader charges", "method": {"name": "r²SCAN, with Bader's analysis of the density", "program": "our DFT code", "known_error": "In our tests on over 100 crystals, our DFT code's and VASP's mean charges of an element differed by 0.01 e in the median, and by about 0.3 e at most, in perchlorates, where our DFT code's match a calculation with all the electrons."}, "notes": ["A Bader charge is not an oxidation state: in a salt it's usually smaller, and in an alloy it also counts how the atoms share the space.", "Our own script averages the atoms' charges, and gives any maximum of the density on a bond between two like atoms of a non-metal or metalloid to those atoms.", "Electrons between the atoms, as in an electride, count as an atom's unless the density has a maximum there."], "structure": {"cell": {"a": 3.189, "c": 15.926}, "sites": [["Nb", "2g", 0, 0, 0.1955], ["Nb", "2g", 0, 0, 0.3984], ["V", "1a", 0, 0, 0], ["Mo", "1d", 0.5, 0.5, 0.5], ["Mo", "2h", 0.5, 0.5, 0.0938], ["Mo", "2h", 0.5, 0.5, 0.2966]], "relaxed_in": "r²SCAN", "starting_structure": "a calculated one from the Alexandria database"}, "values": {"mean_charges_e": {"Nb": 0.56, "V": 0.66, "Mo": -0.58}, "mean_basin_volumes_Å3": {"Nb": 14.9, "V": 11.4, "Mo": 18.2}}, "ground_state": {"method": "r²SCAN", "program": "our DFT code", "energy_above_hull_meV_per_atom": 20, "magnetic_order": "none"}, "run_times": {"this_property": ["Our DFT code, r²SCAN single point with Bader charges (10 atoms, 512 k-points): 29 s on 4 vCPUs (AMD EPYC)."]}}